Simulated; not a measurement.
{"formula": "PdCrSnO6", "space_group": "P4_2nm", "property": "effective masses", "method": {"name": "r²SCAN without spin–orbit coupling or phonons, as the bare bands' conductivity masses, averaged over each edge's carriers at 300 K", "program": "The DFT code and BoltzTraP2 26.3.1", "known_error": "We have no test on magnets or on bands as narrow as its electrons' and holes', whose masses depend strongly on the functional, and whose real carriers often hop as small polarons."}, "notes": ["A carrier's mass is the harmonic mean over directions.", "The distance to the next band is the least at one k-point, among the states within 0.1 eV of the edge.", "The moments are held in their order, which a real crystal may have lost at 300 K. Another order, even of nearly the same energy, can halve or double a heavy mass.", "Values are capped at 50 mₑ. A heavier mass is only rough, and the interpolation's noise can make it far too light.", "The remaining notes are on the crystal's structure and ground state.", "r²SCAN can choose the wrong magnetic order, or give one to a crystal that really has none."], "caution": "Some of these results are doubtful; see the notes after them.", "structure": {"cell": {"a": 4.562, "c": 9.26}, "sites": [["Pd", "2a", 0, 0, 0], ["Cr", "2a", 0, 0, 0.3348], ["Sn", "2a", 0, 0, 0.6662], ["O", "4c", 0.185, 0.185, 0.1728], ["O", "4c", 0.1931, 0.1931, 0.4927], ["O", "4c", 0.2049, 0.2049, 0.8359]], "relaxed_in": "r²SCAN", "starting_structure": "a calculated one from the Alexandria database"}, "values": {"electron_mass_mₑ": 10, "electron_masses_by_direction_mₑ": {"in the ab plane": 6.9, "along c": "over 50"}, "electron_density_of_states_mass_mₑ": 14, "effective_density_of_conduction_states_at_300_K_per_cm3": 1.3e+21, "distance_to_the_next_conduction_band_of_its_spin_eV": 0.0, "hole_mass_mₑ": 11, "hole_masses_by_direction_mₑ": {"in the ab plane": 8.4, "along c": 22}, "hole_density_of_states_mass_mₑ": 15, "effective_density_of_valence_states_at_300_K_per_cm3": 1.4e+21, "distance_to_the_next_valence_band_of_its_spin_eV": 0.0}, "ground_state": {"method": "r²SCAN", "program": "dft", "energy_above_hull_meV_per_atom": 69, "magnetic_order": "antiferromagnetic"}, "notes_on_the_results": {"notes": ["Electrons: 6.87 mₑ in the ab plane and 520 along c, with a harmonic mean of 10.2. Their density-of-states mass, with all bands and valleys, is 13.6 mₑ. Two bands of one spin meet at the edge.", "The gap of these bands, 0.56 eV, is well under HSE06's, 2.26, but HSE06 can overstate the gaps of such compounds, so either may be the nearer.", "The real crystal may be a metal, without these band edges.", "The magnetic cell is twice as large as the crystal's primitive cell. That folds the bands, so the next band can be the same one, brought from another wavevector.", "The remaining notes are on the crystal's structure and ground state.", "Without a U, the gap in r²SCAN of a compound with moments on an open d shell can be several times too narrow."]}, "run_times": {"this_property": ["r²SCAN single point with band energies, 6 runs (36 atoms, 100 k-points, spin-polarised): from 26 s (bands at 2 k-points) to 4.7 min (bands at 320 k-points) on 16 vCPUs (AMD EPYC), summing to 12 min.", "BoltzTraP2, band interpolation and Boltzmann transport (36 atoms, 16 bands, 148 irreducible k-points): 5 s on 4 vCPUs (AMD EPYC).", "Together these used 3.2 vCPU-hours."]}}